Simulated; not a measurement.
{"formula": "Ba2Zn2Sn3", "space_group": "Cmcm", "property": "optical response and colour of a metal", "method": {"name": "r²SCAN", "program": "dft", "known_error": "In our tests on 21 metals, its reflectance near 633 nm missed the measured one by 4 percentage points in the median, but by 19 to 28 in copper, TiN and AuAl₂, and in an earlier test by 38 in VN."}, "notes": ["The spectrum is that of independent particles, without local fields or spin–orbit coupling. The free electrons' damping isn't calculated, but taken as 0.1 eV. The transitions between bands are smeared by 0.1 eV, and their lifetimes, which would smooth peaks and dips, are left out.", "A reflectance is a flat surface's at normal incidence, and the colour is that of its mirror reflection in daylight. They and ε are means over polarisations. The film is free-standing and has that mean ε, and the sunlight is AM1.5G. The sphere is far smaller than the wavelength, and a value for a range is a mean over photon energy.", "The lowest plasmon is taken as the first energy at which ε₁ rises through zero with an ε₂ under 2, or under 5 if that zero is sharp. The strongest peak of energy loss can lie far higher. Over 8 eV ε₁ often grazes zero, so the plasmon can be many eV wide, and another zero could have counted. Its energy hasn't been tested against measurement."], "structure": {"cell": {"a": 5.286, "b": 20.846, "c": 7.468}, "sites": [["Ba", "4c", 0, 0.0472, 0.25], ["Ba", "4c", 0, 0.8376, 0.25], ["Zn", "8f", 0, 0.3122, 0.5724], ["Sn", "4c", 0, 0.223, 0.25], ["Sn", "8f", 0, 0.4343, 0.0612]], "relaxed_in": "r²SCAN", "starting_structure": "a guess, made by putting other elements into a known structure and scaling its cell"}, "values": {"unscreened_plasma_energy_of_free_electrons_eV": 2.3, "least_unscreened_plasma_energy_over_polarisations_eV": 1.78, "polarisation_of_plasmon_and_onset": "along a", "lowest_plasmon_eV": 10.98, "interband_onset_eV": null, "reflectance_percent": {"450 nm": 55, "550 nm": 58, "633 nm": 58, "650 nm": 58}, "permittivity_at_633_nm": {"ε1": -0.52, "ε2": 26}, "interband_ε2": {"0.5 eV": 29, "0.75 eV": 21, "1 eV": 18, "1.25 eV": 22, "1.5 eV": 27, "2 eV": 25, "3 eV": 12, "5 eV": 5.3}, "plasmonic_quality_−ε1/ε2_at_633_nm": 0.02, "colour_CIELAB": {"L*": 81, "a*": 0, "b*": 3, "C*": 3}, "sunlight_absorbed_by_an_opaque_piece_percent": 45, "daylight_through_a_10_nm_film_percent": 20, "width_of_hyperbolic_range_eV": 0.0, "absorption_of_a_small_sphere_in_water_um2_per_um3": {"400 to 700 nm": 16, "700 to 1350 nm": 4.3}, "mean_interband_ε2_from_800_to_2500_nm": 22}, "ground_state": {"method": "r²SCAN", "program": "dft", "energy_above_hull_meV_per_atom": 94, "magnetic_order": "none"}, "notes_on_the_results": {"notes": ["The free electrons' plasma energy is 2.30 eV (2.9 along a, 2.0 along b and 1.8 along c). The plasmon is given for light polarised along a, where the crystal conducts best. That polarisation's ε₁ first rises through zero at 0.94 eV, but with an ε₂ of 16 that is too damped to count as a plasmon. The lowest zero that is sharp, or has little loss, is the plasmon at 10.98 eV.", "Up to 8 eV, the mean ε₂ of the transitions between bands has a local peak of 31 at 1.7 eV. For light polarised along a, the ε₂ of the transitions between bands is already over 1 at 0.3 eV, the lowest energy that is looked at, so no onset is given. A clear window, in which it stays under 1 just above the plasmon, is looked for only where the plasmon lies under 5 eV.", "At 633 nm, by axis, ε is 1.4 + 19i along a, −8.2 + 30i along b and 5.3 + 29i along c. Depending on the polarisation, it reflects 52% along a, 65% along b and 57% along c, a contrast of 13 points.", "The absorption of a small sphere of it in water has no strong, clear peak between 0.5 and 5 eV, but rises to 101 μm² per μm³ by 5 eV. The sphere's plasmon needs ε₁ near −3.5 and a small ε₂.", "From 0.46 eV to 0.94 eV, ε₁ is negative for one polarisation and positive for another, and that is the widest of several such stretches. But to count as hyperbolic it has to be larger in size than ε₂ in both, and no such range is 0.05 eV wide. Within that stretch it comes nearest at 0.77 eV, where ε is −13 + 18i along a, 13 + 31i along b and 12 + 17i along c."]}, "run_times": {"this_property": ["r²SCAN single point with independent-particle optics (14 atoms, 162 k-points, 219 bands, k·p interpolation between the k-points): 5.0 min on 4 vCPUs (AMD EPYC)."]}}